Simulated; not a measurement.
{"title": "HF splitting its H–F bond, from starts over InF and As, on bare InAs(110) (after 1 HF)", "sort": "a cation's further halogenation", "process": "chemical etching, by neutral molecules or atoms in a vacuum, with no ions, light or solvent", "equation": "*InF + HF(g) → *InF–F + H (on 1 As), where F63 is shared with In53", "notation": "A star marks an atom that is bound to the rest of the solid, a dot a dangling bond, and (g) one molecule or atom in the gas. A cation is written with every halogen that touches it, shared ones included, and without its other anions, so that isn't its valence.", "surface": "bare InAs(110). The surface had already been through *In + *As + HF(g) → *In–F + *As–H. Each earlier step gave the lowest such product that a search found, whatever its barrier.", "molecules": ["HF, hydrogen fluoride"], "series": [{"series": "A molecule parts over two of the surface's atoms (the etchant: HF; the proton's relay: none; the earlier steps: 1 × HF on one cation; the atoms to which its halves are drawn: a cation and As)", "what_changes": "the surface and its site", "here": "bare InAs(110); In and As"}, {"series": "A molecule parts over two of the surface's atoms (the etchant: HF; the proton's relay: none; the surface: bare InAs(110); the atoms to which its halves are drawn: In and As; the earlier steps' gas: HF)", "what_changes": "the number of earlier steps on that atom", "here": "1"}, {"series": "A molecule parts over two of the surface's atoms (the etchant: HX; the proton's relay: none; the surface: bare InAs(110); the earlier steps: 1 × HX on one In; the atoms to which its halves are drawn: In and As)", "what_changes": "the halogen X", "here": "F"}], "method": {"slab": "The slab was cut from the bulk crystal, with 5 atomic layers and a bare, relaxed back. The lowest 2 are held. For this record DFT relaxed all but the 24 held atoms of the slab's 62 (In₃₀As₃₀HF), in a periodic cell of 12.90 by 12.16 Å at 90° (1.57 nm²) that is 25 Å high. The cell's sides and the held atoms' places were set beforehand, with our DFT code, another plane-wave PAW code.", "dft": "Plane-wave PAW DFT in VASP 6.6.1, with a cutoff of 500 eV, a 2×2 mesh of k-points shifted from Γ by 0.5 and 0.5 of a step, Gaussian smearing of 0.01 eV and a dipole correction. Each gas is one molecule in a box, at the same cutoff. The PAW datasets are VASP's As_GW, As_d, F_GW_new, H_GW and In_d, whose projectors are applied in real space on slabs. Of an element's two, the one with the d shell as valence is for its atoms in the bonds that the search named, those that leave, those bound to N, O or F before the step, and a gas's. Structures were converged on r²SCAN+rVV10's own forces, to 0.03 eV/Å unless a doubt says otherwise, by our optimiser, in which a learned potential only chooses the next point. Each energy is then a single point from a fresh start, with its total moment held at a whole number. Where a closed shell on a slab had orbitals that polarise easily, or a narrow gap, a start with opposed moments was tried too, and a triplet if that won, if the gap was narrow or, in r²SCAN+rVV10, if one atom had filled and empty levels close together. A molecule with a small gap was tried at other total moments. Other methods began from r²SCAN+rVV10's moments, and on a slab kept an open shell's total. The lowest state is given, and that search can miss a lower one. The values in HSE06-D3(BJ), rev-vdW-DF2 and RPBE are such single points on r²SCAN+rVV10's structures, and not those methods' own minima or saddles. RPBE has no dispersion term, so can put a state that dispersion binds, as it does a large adsorbed molecule, far too high. Short launches in RPBE start each run, seed its spins, and print the charges of r²SCAN+rVV10's orbitals, which they then hold still. Their energies and forces, of which VASP can warn, aren't used. HSE06's exact exchange is on VASP's coarser grid (PRECFOCK = Fast), which by an estimate puts about 1% of such cases off by 0.02 to 0.05 eV, or over 10% of a small value.", "search": "Paths were searched with the potential PET-MAD (PET-MAD-S 1.6, learned from r²SCAN without spin), with D3(BJ) added. From 4 choices of reacting atoms it relaxed 101 poses with the bonds half made, tried to climb from 13 of them to saddles, and drove the bonds from 10 other starts, and found 14 paths, repeats included. The choices were of these sorts: over two bonded atoms; over two atoms that aren't bonded. 4 of the lowest paths were then tried in DFT. The record gives one that runs downhill from the gas if there is one, and otherwise the lowest, preferring those without side reactions. Each saddle has a negative curvature in DFT, and was followed down on both sides. A lower path, or another reaction altogether, may exist. Any barrier between the gas and the path's start wasn't searched for in DFT. Beside those counts, a second search from 29 new starts, with another learned potential, offered DFT two further paths. The path that is given came from it.", "zero_point_terms": "They are harmonic, from the vibrations of 12 atoms at and around the reacting bonds, with all the others held. DFT's are from central differences of 0.03 Å, which soften the turning of an X–H, so that a free H₂'s or HF's reads up to about 200i cm⁻¹. "}, "known_errors": ["This sort of step hasn't been checked against measurements. Where 17 saddles from the same search were set against experiments, mostly for small molecules on silicon and metals, r²SCAN+rVV10's energy from the gas was off by 0.38 eV on average (70% of their mean size), and too low in 16. These checks, and any counts of repeated searches, are from calculations in our DFT code, another code. The quickest 26 of 28 steps that were searched afresh in both codes had the same sort of outcome, though in one a search found only a part of the path. Their r²SCAN+rVV10 barriers and other energies differed by a mean 0.018 eV (under 2%), and by at most 0.05 eV but for two reaction energies (0.13 and 0.28 eV), whose searches probably found different products. The other 2 weren't compared.", "In a random 44 steps with a whole barrier, a harder search from another seed moved that by a mean 0.04 eV (3%), and lowered no highest saddle by over 0.05 eV, but in two it found only a barrier 0.3 or 0.5 eV (5 or 48%) higher. Of eight with a partial or stray path, it lowered one by 1.05 eV (75% of those barriers' mean). Of 11 with no barrier, it gave a saddle in one. ", "Energies are electronic ones, extrapolated to no smearing, with no zero-point, thermal or entropy terms and no spin–orbit coupling. They hold for this slab and coverage, and the slab's size wasn't varied for this case.", "A surface that earlier steps prepared may not be in its lowest form. "], "doubts": ["Some of these results are doubtful; see the notes after them."], "reacting_bonds": {"mechanism_searched": "The molecule's F goes to In. Its H is drawn towards As, but may end elsewhere.", "site_and_mechanism": "over two atoms that aren't bonded", "bonds_to_form": ["In49–F63"], "bonds_to_break": ["F63–H64"], "pairs_that_the_search_drew_together": ["As60–H64"]}, "outcome": "Two saddles were found on the path.", "values": [{"quantity": "barrier", "definition": "The energy of saddle 1 less that of the path's start. It's the path's largest rise from a minimum to a later saddle.", "eV": {"r²SCAN+rVV10": 0.99, "HSE06-D3(BJ)": 1.06, "rev-vdW-DF2": 0.91, "RPBE": 0.87}, "agreement": "The slab's 3 methods with dispersion span 0.15 eV, or 15% of r²SCAN+rVV10's value.", "zero_point_term_to_add_eV": {"r²SCAN+rVV10": -0.11}}, {"quantity": "saddle's energy from the gas", "definition": "The energy of saddle 1 less that of the reactants apart. It's negative where the saddle lies below the gas's level.", "eV": {"r²SCAN+rVV10": -0.19, "HSE06-D3(BJ)": 0.02, "rev-vdW-DF2": -0.14, "RPBE": 0.21}, "agreement": "The slab's 3 methods with dispersion lie on both sides of zero, and span 0.21 eV, or 111% of r²SCAN+rVV10's value. RPBE, without dispersion, has the opposite sign to r²SCAN+rVV10.", "zero_point_term_to_add_eV": {"r²SCAN+rVV10": -0.08}}, {"quantity": "reverse barrier", "definition": "The energy of saddle 1 less that of the path's end. It's the largest such rise on the way back from the path's end.", "eV": {"r²SCAN+rVV10": 0.3, "HSE06-D3(BJ)": 0.26, "rev-vdW-DF2": 0.25, "RPBE": 0.23}, "agreement": "The slab's 3 methods with dispersion span 0.05 eV, or 17% of r²SCAN+rVV10's value.", "zero_point_term_to_add_eV": {"r²SCAN+rVV10": -0.07}}, {"quantity": "adsorption energy", "definition": "The energy of the path's start less that of the reactants apart. It's negative where the gas binds, before it reacts. Only places near the reacting sites were searched.", "eV": {"r²SCAN+rVV10": -1.18, "HSE06-D3(BJ)": -1.03, "rev-vdW-DF2": -1.05, "RPBE": -0.66}, "agreement": "The slab's 3 methods with dispersion agree on the sign, and span 0.15 eV, or 13% of r²SCAN+rVV10's value. RPBE, without dispersion, has the same sign as r²SCAN+rVV10.", "zero_point_term_to_add_eV": {"r²SCAN+rVV10": 0.03}}, {"quantity": "reaction energy", "definition": "The energy of the path's end less that of the reactants apart. It's negative where the step releases energy. The product is the minimum in which this path ends, and may not be the lowest.", "eV": {"r²SCAN+rVV10": -0.49, "HSE06-D3(BJ)": -0.24, "rev-vdW-DF2": -0.38, "RPBE": -0.02}, "agreement": "The slab's 3 methods with dispersion agree on the sign, and span 0.25 eV, or 51% of r²SCAN+rVV10's value.", "zero_point_term_to_add_eV": {"r²SCAN+rVV10": -0.01}}], "rate_constants": {"about": "log₁₀ of rates in s⁻¹ over one saddle at one site, by harmonic transition-state theory. Each takes its method's energies, and r²SCAN+rVV10's quantum vibrations of the atoms that the zero-point terms cover, with those under 50 cm⁻¹ raised to that. The spread is that of the methods with dispersion. It isn't the whole error, since tunnelling, other paths, anharmonic motion and the other atoms' entropy are left out. None is given where a barrier is too low for the theory, or from a molecule that the method binds by under 3kT. They haven't been checked against measurements, and aren't rates of growth or etching.", "tables": [{"of": "From the gas over saddle 1. It's for a free site and an ideal gas at 1 Torr, and holds while adsorbed molecules mostly desorb again. None is given where they would mostly fill the site.", "rates": [{"celsius": 250, "log10_per_second": {"r²SCAN+rVV10": null, "HSE06-D3(BJ)": 3.4, "rev-vdW-DF2": 5.0, "RPBE": 1.6}}, {"celsius": 600, "log10_per_second": {"r²SCAN+rVV10": 4.5, "HSE06-D3(BJ)": 3.3, "rev-vdW-DF2": 4.2, "RPBE": 2.2}, "spread_in_decades": 1.2}]}, {"of": "From the path's start over saddle 1. The molecule can desorb instead, so this doesn't rank gases by how readily they react.", "rates": [{"celsius": 25, "log10_per_second": {"r²SCAN+rVV10": -1.9, "HSE06-D3(BJ)": -3.0, "rev-vdW-DF2": -0.5, "RPBE": 0.2}, "spread_in_decades": 2.5}, {"celsius": 250, "log10_per_second": {"r²SCAN+rVV10": 4.7, "HSE06-D3(BJ)": 4.1, "rev-vdW-DF2": 5.5, "RPBE": 5.9}, "spread_in_decades": 1.4}, {"celsius": 600, "log10_per_second": {"r²SCAN+rVV10": 8.3, "HSE06-D3(BJ)": 7.9, "rev-vdW-DF2": 8.8, "RPBE": 9.0}, "spread_in_decades": 0.9}]}, {"of": "Backwards from the path's end over saddle 1.", "rates": [{"celsius": 25, "log10_per_second": {"r²SCAN+rVV10": 8.6, "HSE06-D3(BJ)": 9.2, "rev-vdW-DF2": 9.5, "RPBE": 9.8}, "spread_in_decades": 0.9}, {"celsius": 250, "log10_per_second": {"r²SCAN+rVV10": 10.4, "HSE06-D3(BJ)": 10.7, "rev-vdW-DF2": 10.9, "RPBE": 11.1}, "spread_in_decades": 0.5}, {"celsius": 600, "log10_per_second": {"r²SCAN+rVV10": 11.3, "HSE06-D3(BJ)": 11.6, "rev-vdW-DF2": 11.7, "RPBE": 11.8}, "spread_in_decades": 0.4}]}]}, "notes": ["A separate search over sites and conformers found no product of this equation alone that lies more than 0.05 eV below this path's."], "states": {"about": "All of these are r²SCAN+rVV10's, unless a key names another method. An atom's number is its place in the cell, and a bonded neighbour is any atom within about 1.3 times the sum of the covalent radii, which at a saddle can be a mere contact. Energies count from the surface before the step, with any arriving gas far away. An imaginary wavenumber is from DFT's curvature along a direction that the optimiser's model gave, so its size is roughly a lower limit. Stiff vibrations are the harmonic ones above 1300 cm⁻¹, of the atoms around the reacting bonds alone. A slab's gap and edges are those of the whole thin slab at its k-points, surface states and underside included, so they aren't the material's own. Those points omit Γ, so they can overstate even the slab's gap, and serve only to compare states. Where a molecule has no bound empty level, its LUMO is a state of its box. The dipole is the whole cell's, and is positive where its positive end is on top. Bader's charges are from VASP's smooth valence density, in basins that critic2 found, and in tests lay up to 0.23 e from those of our DFT code (about 6% of Si's, and 10% of H's). ", "in_order": [{"state": "the surface before the step", "is": "a minimum", "stiff_vibrations_per_cm": [2210], "bonded_neighbours_Å": {"In49": "F61 1.99, As59 2.60, As43 2.63, As55 2.73", "As60": "In50 2.60, In54 2.61, In37 2.66"}, "bader_charges_e": {"In49": 1.12, "As60": -0.6}, "gap_eV": {"r²SCAN+rVV10": 1.72, "HSE06-D3(BJ)": 2.04}, "band_edges_from_the_vacuum_eV": {"r²SCAN+rVV10": {"highest_filled": -5.65, "lowest_empty": -3.93}, "HSE06-D3(BJ)": {"highest_filled": -5.81, "lowest_empty": -3.77}}, "dipole_e_Å": -0.22}, {"state": "the arriving gas", "is": "a molecule of HF", "lengths_Å": {"F63–H64": 0.92}, "stiff_vibrations_per_cm": [4055], "bonded_neighbours_Å": {"F63": "H64 0.92", "H64": "F63 0.92"}, "bader_charges_e": {"F63": -0.77, "H64": 0.77}, "homo_lumo_gap_eV": {"r²SCAN+rVV10": 9.72, "HSE06-D3(BJ)": 10.73}}, {"state": "the path's start", "is": "a minimum", "energy_eV": -1.18, "lengths_Å": {"In49–F63": 3.64, "F63–H64": 1.11, "As60–H64": 3.39}, "stiff_vibrations_per_cm": [1455, 2204], "bonded_neighbours_Å": {"In49": "F61 2.17, As59 2.57, As43 2.61, As55 2.73", "As60": "In50 2.60, In54 2.60, In37 2.66", "F63": "H64 1.11, In53 2.23", "H64": "F63 1.11, F61 1.19"}, "bader_charges_e": {"In49": 1.0, "As60": -0.58, "F63": -0.8, "H64": 0.75, "sum over the atoms from the gas": -0.04}, "gap_eV": {"r²SCAN+rVV10": 1.72, "HSE06-D3(BJ)": 2.05}, "dipole_e_Å": -0.12, "other_bonds_since_the_reactants": "In53–F63 and F61–H64 formed"}, {"state": "saddle 1", "is": "a saddle", "energy_eV": -0.19, "lengths_Å": {"In49–F63": 3.7, "F63–H64": 1.42, "As60–H64": 1.65}, "angles_deg": {"H64–F63–In49": 86}, "imaginary_wavenumber_per_cm": 582, "stiff_vibrations_per_cm": [2207], "bonded_neighbours_Å": {"In49": "F61 1.99, As59 2.59, As43 2.64, As55 2.75", "As60": "H64 1.65, In54 2.62, In50 2.65, In37 2.67", "F63": "In53 2.16", "H64": "As60 1.65"}, "bader_charges_e": {"In49": 1.12, "As60": -0.6, "F63": -0.75, "H64": 0.25, "sum over the atoms from the gas": -0.5}, "gap_eV": {"r²SCAN+rVV10": 1.67, "HSE06-D3(BJ)": 2.01}, "dipole_e_Å": -0.26, "other_bonds_since_the_reactants": "In53–F63 formed"}, {"state": "intermediate 1", "is": "a minimum", "energy_eV": -0.49, "lengths_Å": {"In49–F63": 4.5, "F63–H64": 3.25, "As60–H64": 1.51}, "other_bonds_since_the_reactants": "In53–F63 formed"}, {"state": "saddle 2", "is": "a saddle", "energy_eV": -0.39, "lengths_Å": {"In49–F63": 3.01, "F63–H64": 2.54, "As60–H64": 1.51}, "angles_deg": {"H64–F63–In49": 92}, "stiff_vibrations_per_cm": [2189, 2202], "bonded_neighbours_Å": {"In49": "F61 1.98, As59 2.58, As43 2.66, As55 2.89", "As60": "H64 1.51, In50 2.64, In54 2.65, In37 2.69", "F63": "In53 2.06", "H64": "As60 1.51"}, "bader_charges_e": {"In49": 1.18, "As60": -0.36, "F63": -0.78, "H64": -0.12, "sum over the atoms from the gas": -0.9}, "gap_eV": {"r²SCAN+rVV10": 1.69, "HSE06-D3(BJ)": 2.03}, "dipole_e_Å": -0.27, "other_bonds_since_the_reactants": "In53–F63 formed"}, {"state": "the path's end", "is": "a minimum", "energy_eV": -0.49, "lengths_Å": {"In49–F63": 2.26, "F63–H64": 2.6, "As60–H64": 1.51}, "stiff_vibrations_per_cm": [2171, 2210], "bonded_neighbours_Å": {"In49": "F61 1.98, F63 2.26, As59 2.60, As43 2.68, As55 3.09", "As60": "H64 1.51, In50 2.64, In54 2.65, In37 2.69", "F63": "In53 2.20, In49 2.26", "H64": "As60 1.51"}, "bader_charges_e": {"In49": 1.3, "As60": -0.36, "F63": -0.8, "H64": -0.14, "sum over the atoms from the gas": -0.94}, "gap_eV": {"r²SCAN+rVV10": 1.68, "HSE06-D3(BJ)": 2.01}, "dipole_e_Å": -0.21, "other_bonds_since_the_reactants": "In53–F63 formed"}]}, "structures": {"about": "Positions in Å of the reacting groups and the atoms that hold them, with the vacuum along +z. The minima and saddles are r²SCAN+rVV10's. The slab is periodic in its plane, so two bonded atoms may be printed a cell apart.", "the path's start": "In37 2.13 -3.10 12.80; As43 4.27 -1.54 12.70; In49 3.90 0.18 14.62; In50 4.29 -5.65 14.41; In53 0.10 0.32 14.67; In54 0.01 -5.67 14.41; As55 6.39 1.29 14.74; As59 2.10 1.96 15.12; As60 2.14 -4.37 15.14; F61 3.17 -1.17 16.15; F63 0.88 -1.09 16.21; H64 1.98 -1.16 16.22", "saddle 1": "In37 2.12 -3.04 12.57; As43 4.27 -1.52 12.66; In49 4.06 -0.04 14.83; In50 4.37 -5.52 14.48; In53 0.22 0.02 14.72; In54 -0.19 -5.67 14.38; As55 6.44 1.31 14.71; As59 2.17 1.69 15.25; As60 2.02 -4.36 14.88; F61 4.45 -1.47 16.17; F63 0.90 -1.70 15.82; H64 1.58 -2.93 15.57", "saddle 2": "In37 2.11 -2.97 12.61; As43 4.25 -1.48 12.75; In49 3.81 -0.08 14.96; In50 4.54 -5.73 14.41; In53 0.18 0.21 14.75; In54 -0.23 -5.77 14.41; As55 6.34 1.28 14.76; As59 2.15 1.88 15.23; As60 2.15 -4.66 14.71; F61 4.45 -1.45 16.25; F63 1.17 -1.29 15.75; H64 2.14 -3.63 15.82", "the path's end": "In37 2.13 -2.98 12.61; As43 4.25 -1.46 12.79; In49 3.59 -0.18 15.05; In50 4.56 -5.76 14.40; In53 0.21 0.29 14.64; In54 -0.24 -5.79 14.39; As55 6.30 1.28 14.80; As59 2.15 1.97 15.22; As60 2.15 -4.70 14.68; F61 4.50 -1.35 16.37; F63 1.61 -1.19 15.46; H64 2.17 -3.70 15.82"}, "notes_on_the_results": {"doubts": ["Another proposed path, which might be lower, came to nothing in DFT. The path has a hump, at which no saddle was found."]}, "run_times": ["search for the lowest product with the learned potential PET-MAD and D3(BJ), 2 runs (62 to 64 atoms): 101 to 131 s each on 16 vCPUs (AMD EPYC, Intel Xeon).", "r²SCAN+rVV10 relaxation in VASP, with the learned potential PET-MAD choosing the steps, 8 runs (60 to 64 atoms): 614 to 2,391 s each on 32 vCPUs (AMD EPYC, Intel Xeon).", "r²SCAN+rVV10 single point in VASP, after a rough start in RPBE, 13 runs (60 to 64 atoms): 1,204 to 3,233 s each on 32 vCPUs (AMD EPYC, Intel Xeon).", "r²SCAN+rVV10 relaxation of a molecule in VASP, with the learned potential PET-MAD choosing the steps (2 atoms): 112 s on 8 vCPUs (AMD EPYC).", "r²SCAN+rVV10 single point of a molecule in VASP, after a rough start in RPBE (2 atoms): 94 s on 8 vCPUs (AMD EPYC).", "relaxations with the learned potential PET-MAD and D3(BJ) (62 atoms): 48 s on 8 vCPUs (Intel Xeon).", "search for the step's paths with the learned potential PET-MAD and D3(BJ) (64 atoms): 1,245 s on 16 vCPUs (AMD EPYC).", "starts for a second search with the learned potential PET-MAD and D3(BJ) (64 atoms): 102 s on 8 vCPUs (Intel Xeon).", "searches for saddles and their ends with a learned potential, and not DFT (64 atoms): 34 s on one shared H100.", "single points on a second search's paths with the learned potential PET-MAD and D3(BJ) (64 atoms): 41 s on 4 vCPUs (AMD EPYC).", "r²SCAN+rVV10 search for saddles and their ends in VASP, with the learned potential PET-MAD choosing the steps (64 atoms): 51,392 s on 32 vCPUs (AMD EPYC).", "rev-vdW-DF2 single point of a molecule in VASP, after a rough start in RPBE (2 atoms): 34 s on 8 vCPUs (AMD EPYC).", "RPBE single point of a molecule in VASP, after a rough start in RPBE (2 atoms): 20 s on 8 vCPUs (AMD EPYC).", "HSE06-D3(BJ) single point of a molecule in VASP, after a rough start in RPBE (2 atoms): 30 s on 8 vCPUs (AMD EPYC).", "rev-vdW-DF2 single point in VASP, after a rough start in RPBE, 5 runs (62 to 64 atoms): 627 to 1,027 s each on 32 vCPUs (AMD EPYC, Intel Xeon).", "RPBE single point in VASP, after a rough start in RPBE, 5 runs (62 to 64 atoms): 472 to 748 s each on 32 vCPUs (AMD EPYC, Intel Xeon).", "HSE06-D3(BJ) single point in VASP, after a rough start in RPBE, 5 runs (62 to 64 atoms): 9,827 to 14,508 s each on 32 vCPUs (AMD EPYC, Intel Xeon).", "r²SCAN+rVV10 force constants by finite differences in VASP, 5 runs (62 to 64 atoms): 9,092 to 19,120 s each on 32 vCPUs (AMD EPYC).", "r²SCAN+rVV10 force constants by finite differences in VASP (2 atoms): 263 s on 8 vCPUs (AMD EPYC)."]}